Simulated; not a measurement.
{"step": "OSiO* → SiO* + O*", "face": "Ir(111)", "about": "Part of a survey of atoms and small clusters of C, B, Si and P, some with N or O, which a precursor or co-reactant might leave in the thermal atomic layer deposition of Ir on itself. The slab was cut from the crystal at rev-vdW-DF2's lattice (a = 3.859 Å), and is 11.1 Å thick, with its lowest 67% of atoms held. In rev-vdW-DF2's tests of this slab with Cl, CO and an adatom, a finer k-mesh than the energies' moved an energy of adsorption by up to 0.02 eV (1.0%), a wider cell (where the site was the same) by 0.05 eV (2.3%), and more held layers by 0.06 eV (2.9%), where the percentages are of those energies' mean size.", "method": "Plane-wave PAW DFT in our DFT code. rev-vdW-DF2 made the structures and vibrations, from starts that learned potentials proposed, and r²SCAN+rVV10, optB88-vdW and RPBE are single points on those structures. optB88-vdW is close kin to rev-vdW-DF2, so their agreement shows little, and RPBE has no dispersion, so it binds large fragments too weakly. A star marks what is adsorbed. Each fragment is alone in its cell on a clean face, where a film that grows is crowded and rough. Energies are electronic, with no zero-point energy unless they say so. The slab is Ir96, with its lowest 64 atoms held, in a cell of 1.03 nm² by 27.5 Å, with a dipole correction. Its k-mesh is 2×2 shifted for structures and 3×3 shifted for energies, which are extrapolated from a Gaussian smearing of 0.2 eV. Each energy had a search for lower electronic states. rev-vdW-DF2's also tested for a magnet, and the other methods have spin only where it found one. Wavenumbers are with the slab held still, so by the reduced mass the stretch of a bond to one of its atoms is too low, by up to about half where that atom is much the lighter. Reactants and products are each at their lowest found, and apart, from runs that aren't among those timed here. Atoms count as bonded within 1.22 times the sum of their covalent radii plus 0.1 Å, and hollows of different stacking aren't told apart.", "search": "The learned potential PET-MAD began 18 scans and 40 guesses with the bonds half made, and refined the lowest, which it also tried at 24 other places. Another learned potential climbed from 32 copies of the lowest tops. DFT tried 2 of the lowest paths, and a lower one may exist. Moves between sites and conformers are taken to be faster than the step. One calculator jumped between all these structures, which is the likely cause of any warning on its trajectory's energy.", "known_errors": ["Against 15 barriers of small molecules on Ru, Rh, Ir and NiAl, derived from measurements (three are those of functionals that match molecular beams, one of them RPBE), the mean absolute error was 0.41 eV (46% of the mean size) in rev-vdW-DF2, 0.50 (55%) in r²SCAN+rVV10, 0.35 (39%) in optB88-vdW and 0.16 (18%) in RPBE. On average rev-vdW-DF2 put the 7 from the gas 0.56 eV (77%) too low, the 5 splittings on the surface 0.29 eV (31%) too low and the 3 recombinations 0.28 eV (22%) too high. In rev-vdW-DF2, 29 differences between them of over 0.2 eV (0.87 on average) were 58% off, and 86% had the right sign. So rev-vdW-DF2 missed our pass mark (0.2 eV and 25%, with differences under 50% off and 85% right in sign). RPBE met it. Trends between faces are barely tested. No measured case had a halogen, a precursor or a large ligand, or was on Mo or a silicide.", "No measured case had B, Si, P, a bare cluster or a C–C scission, and the error in an energy of formation grows with each atom.", "A random 162 steps were searched again on PET-MAD alone, about three times as hard and from another seed. In rev-vdW-DF2 its top was over 0.1 eV lower (about 14% of a typical barrier) in 24, and that much higher in 11. Only 10 of the lower ones were converged saddles that lead to the products, and those were at most 0.5 eV lower.", "As a test of the program alone, VASP made r²SCAN+rVV10 single points on the same structures for 1099 steps of smaller fragments without spin. Its barriers differed from our DFT code's by a mean 0.004 eV (0.6% of their mean size), and by at most 0.03."], "outcome": "The top is a saddle that was converged on DFT's forces, with a negative curvature along its mode. DFT relaxations from its two sides gave the structures before and after it. Those could stop at 0.05 eV/Å, so either may be a shelf and no true minimum.", "top_above_the_reactants_eV": {"rev-vdW-DF2": 0.97, "r²SCAN+rVV10": 1.14, "optB88-vdW": 0.98, "RPBE": 0.85, "range": "0.29 eV, 29% of their mean size (0.17 eV without RPBE)"}, "reaction_energy_eV": {"rev-vdW-DF2": 0.2, "r²SCAN+rVV10": 0.31, "optB88-vdW": 0.23, "RPBE": 0.06, "range": "0.25 eV, 125% of their mean size (0.11 eV without RPBE)", "signs": "agree"}, "rates": {"about": "By transition-state theory, at kT/h over the highest in free energy of the top and the two sides, with no tunnelling, diffusion or count of equivalent paths. Where two fragments meet, a constant is per site, and is to be multiplied by both coverages. The adsorbate's atoms vibrate harmonically on a rigid slab, with imaginary modes and those under 50 cm⁻¹ raised to that, which understates the entropy of what is loosely bound.", "°C": [200, 300, 400], "forward": {"rev-vdW-DF2_zero_point_change_to_the_top_eV": -0.05, "rev-vdW-DF2_prefactor_over_the_top_at_300_°C_per_s": "2.4e+13", "log10_rate_constant_per_s": {"rev-vdW-DF2": [3.5, 5.3, 6.5], "r²SCAN+rVV10": [1.6, 3.7, 5.2], "optB88-vdW": [3.4, 5.2, 6.5], "RPBE": [4.7, 6.3, 7.4], "range": [3.1, 2.6, 2.2], "range_without_RPBE": [1.9, 1.6, 1.3]}}, "backward": {"rev-vdW-DF2_zero_point_change_to_the_top_eV": -0.02, "rev-vdW-DF2_prefactor_over_the_top_at_300_°C_per_s": "7.7e+12", "log10_rate_constant_per_s": {"rev-vdW-DF2": [4.9, 6.4, 7.4], "r²SCAN+rVV10": [4.2, 5.7, 6.8], "optB88-vdW": [5.1, 6.5, 7.5], "RPBE": [4.7, 6.1, 7.2], "range": [0.9, 0.8, 0.7], "range_without_RPBE": [0.9, 0.8, 0.7]}}}, "in_rev-vdW-DF2": {"apart": {"OSiO*": "O to 1 Ir (×2); Si to 3 Ir", "O*": "O to 3 Ir", "SiO*": "Si to 3 Ir"}, "along_the_path": {"before": {"eV_against_the_top_on_the_structures_mesh": -0.38, "parting_Si2–O3_Å": 1.7, "bonded": "Si to 2 Ir; O to 2 Ir"}, "top": {"eV_against_the_top_on_the_structures_mesh": 0.0, "parting_Si2–O3_Å": 2.14, "bonded": "Si to 2 Ir; O to 3 Ir"}, "after": {"eV_against_the_top_on_the_structures_mesh": -0.53, "parting_Si2–O3_Å": 3.12, "bonded": "Si to 3 Ir; O to 3 Ir"}}, "at_the_top": {"bonds_to_the_slab_Å": {"Si2–Ir(s)": [2.33, 2.42], "O3–Ir(s)": [2.07, 2.15, 2.18]}, "own_bonds_Å": {"O1–Si2": 1.53, "Si2–O3": 2.14}, "bader_charge_e": -0.1, "bader_charges_e": {"O1": -1.35, "Si2": 2.15, "O3": -0.9}, "work_function_eV": {"clean": 5.75, "with_it": 6.73}, "d_band_centre_of_the_bonded_atoms_when_clean_eV": -2.13, "largest_move_of_a_slab_atom_Å": 0.13, "wavenumbers_cm-1": "228i 70 124 198 215 296 304 444 1171", "structure_Å": "O1 0.00 0.00 3.50; Si2 0.22 -0.06 1.99; O3 0.92 -2.01 1.43; Ir(s) -0.60 -1.31 0.08; Ir(s) 0.88 1.10 0.08; Ir(s) 0.88 -3.69 0.05; Ir(s) 2.30 -1.31 0.05"}}, "run_times": ["a search for a fragment's poses with the learned potential PET-MAD (99 atoms): 431 s on 16 vCPUs (AMD EPYC).", "a search for a step's saddles with the learned potential PET-MAD (99 atoms): 1,400 s on 16 vCPUs (Intel Xeon).", "rev-vdW-DF2 search for a saddle and its ends in our DFT code, with the learned potential PET-MAD choosing the steps (99 atoms): 1,004 s on 16 vCPUs (AMD EPYC).", "rev-vdW-DF2 relaxation of a slab in our DFT code (96 atoms): 58 s on 16 vCPUs (AMD EPYC).", "rev-vdW-DF2 single point on a slab in our DFT code, with a search for lower electronic states, 3 runs (96 to 99 atoms): 30 to 957 s each on 16 vCPUs (AMD EPYC, Intel Xeon).", "r²SCAN+rVV10 single point on a slab in our DFT code, with a search for lower electronic states, 2 runs (96 to 99 atoms): 206 to 215 s each on 16 vCPUs (AMD EPYC).", "optB88-vdW single point on a slab in our DFT code, with a search for lower electronic states, 2 runs (96 to 99 atoms): 52 to 70 s each on 16 vCPUs (AMD EPYC).", "RPBE single point on a slab in our DFT code, with a search for lower electronic states, 2 runs (96 to 99 atoms): 39 to 55 s each on 16 vCPUs (AMD EPYC).", "searches for saddles and their ends with a learned potential, and not DFT (99 atoms): 13 s on one shared H100.", "rev-vdW-DF2 force constants of an adsorbate by finite differences in our DFT code (99 atoms): 1,408 s on 16 vCPUs (Intel Xeon)."]}